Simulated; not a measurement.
{"formula": "Tb2Pd2Pb", "space_group": "P4/mbm", "property": "Bader charges", "method": {"name": "r²SCAN, with Bader's analysis of the density", "program": "our DFT code", "known_error": "In our tests on ten compounds of lanthanides with 4f in the core, our DFT code's charge on the lanthanide was 0.03 to 0.08 e higher than VASP's, and no other element's differed by more."}, "notes": ["A Bader charge is not an oxidation state: in a salt it's usually smaller, and in an alloy it also counts how the atoms share the space.", "Our own script averages the atoms' charges, and gives any maximum of the density on a bond between two like atoms of a non-metal or metalloid to those atoms.", "Electrons between the atoms, as in an electride, count as an atom's unless the density has a maximum there.", "The values leave out spin–orbit coupling.", "The remaining notes are on the crystal's structure and ground state.", "Tb is calculated as trivalent, with its 4f electrons held in the core, so their moment and levels are left out. Its PAW file is pslibrary's, regenerated with an added f projector that was set by agreement with VASP.", "The ground state's values with spin–orbit coupling are our DFT code's without it, plus the changes that VASP finds in r²SCAN, since our DFT code can't add it with our PAW files that hold 4f electrons in the core."], "structure": {"cell": {"a": 7.827, "c": 3.659}, "sites": [["Tb", "4g", 0.1731, 0.6731, 0], ["Pd", "4h", 0.3751, 0.8751, 0.5], ["Pb", "2b", 0, 0, 0.5]], "relaxed_in": "r²SCAN", "starting_structure": "a measured one from the Crystallography Open Database"}, "values": {"mean_charges_e": {"Tb": 1.56, "Pd": -1.23, "Pb": -0.67}, "mean_basin_volumes_Å3": {"Tb": 17.2, "Pd": 23.7, "Pb": 30.2}}, "ground_state": {"method": "r²SCAN", "program": "our DFT code", "energy_above_hull_meV_per_atom": 0, "magnetic_order_without_4f_moments": "none"}, "run_times": {"this_property": ["Our DFT code, r²SCAN single point with Bader charges (10 atoms, 400 k-points): 31 s on 4 vCPUs (AMD EPYC)."]}}